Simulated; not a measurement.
{"formula": "Mg3BiN", "space_group": "Pm-3m", "property": "point defect", "of": {"defect": "Mg vacancy"}, "method": {"name": "r²SCAN supercell at one k-point, searched from several starting structures in PBEsol, corrected for its size, and set against HSE06's band edges", "program": "VASP 6.6.1, with our DFT code for the band edges and the permittivity, and pydefect 0.10.1 for the correction"}, "notes": ["At a charge of 0 or above, the vacancy's holes can bond the anions around it in many ways. So further starting structures brought those anions together, or moved one towards the empty site. The most promising new structures, if any, were also relaxed in r²SCAN, and count where it finds them clearly lower. A still lower one isn't ruled out.", "N₂ is taken as no richer than at 1000 K and 1 bar, and all else is at 0 K.", "Only the nearest neighbours are listed, so longer bonds may be left out.", "The remaining notes are on the crystal's structure and ground state.", "Without spin–orbit coupling, the gap in r²SCAN of a compound of Pb, Bi or Po can be far wider than the real one, as it is in PbTe and Bi₂Te₃.", "With spin–orbit coupling a gap in r²SCAN is usually too narrow, so it needn't be nearer the real one than the gap without."], "caution": "Some of these results are doubtful; see the notes after them.", "structure": {"cell": {"a": 4.396}, "sites": [["Mg", "3c", 0, 0.5, 0.5], ["Bi", "1a", 0, 0, 0], ["N", "1b", 0.5, 0.5, 0.5]], "relaxed_in": "r²SCAN", "starting_structure": "a calculated one from the Open Quantum Materials Database"}, "values": {"host_band_gap_eV": 1.26, "stable_charges": [0, -1, -2], "transition_levels": [{"charges": "0/-1", "above_valence_band_eV": 0.01, "below_conduction_band_eV": 1.25, "kind": "shallow acceptor"}, {"charges": "-1/-2", "above_valence_band_eV": 0.03, "below_conduction_band_eV": 1.23, "kind": "shallow acceptor"}], "formation_energy_with_fermi_level_at_valence_band_top_eV": {"+2": 3.12, "0": 2.56, "-1": 2.57, "-2": 2.6}, "formation_energy_with_fermi_level_in_mid_gap_eV": 1.34, "growth_for_these_energies": {"favours_the_defect": "most", "chemical_potentials_from_elements_at_0_K_eV": {"Mg": -0.58}, "in_equilibrium_with": ["elemental Bi", "solid Mg₃N₂ from the Materials Project"]}, "opposite_growth": {"chemical_potentials_from_elements_at_0_K_eV": {"Mg": 0.0}, "in_equilibrium_with": ["elemental Mg"], "adds_to_formation_energy_eV": 0.58}}, "ground_state": {"method": "r²SCAN", "program": "our DFT code", "energy_above_hull_meV_per_atom": 0, "magnetic_order": "none"}, "notes_on_the_results": {"notes": ["Charges from +4 to −2 were calculated, in a supercell of 50 atoms whose images lie 9.8 Å apart. There, at one mean-value k-point, away from Γ, VASP relaxed 27 defect structures with PBEsol, and then, with r²SCAN, the best at each charge that the defect held. A relaxation stops, often at its first step in the second functional, once it is predicted to gain under 4 meV more in the first or 8 meV in the second, and that gain is counted. One that runs out of steps may have up to 50 meV left. The size correction (after Kumagai and Oba) uses a static permittivity of 27.", "Aligned by the mean electrostatic potential, HSE06's valence-band top lies 0.27 eV below r²SCAN's, and its conduction-band bottom 0.08 eV below r²SCAN's, whose gap is 1.07 eV with the supercell's settings. These values leave out spin–orbit coupling, which narrows the ground state's gap by 0.41 eV. Unless it is said below, a deep level stays put while those edges move, so its depth changes by that edge's shift.", "The level (0/−1) is shallow: no deeper state of its hole was found by a search that began in PBEsol, and a hydrogen-like model with a calculated band mass of 0.4 free-electron masses binds it by under 0.01 eV. The level (−1/−2) is shallow: no deeper state of its hole was found by a search that began in PBEsol, and a hydrogen-like model with a calculated band mass of 0.4 free-electron masses binds it by roughly 0.03 eV. No positive state was found to be stable in the gap (though the crossing (+2/−2) lies only 0.13 eV inside the valence band).", "At a charge of −2, its 2 nearest N (at first 2.20 Å away) move about 0.25 Å outwards.", "At a charge of +2 it or the atoms near it can rearrange, but the best such structure that was found misses being stable by 0.56 eV where it comes nearest: one Bi atom nearby moves 2.6 Å, into the empty site, and then has 2 N at 2.49 Å, 1 Mg at 3.02 Å and 2 Bi at 3.15 to 3.20 Å.", "These further numbers aren't settled. States at a charge of 0 and −1 aren't counted, since some of the charge is in a band. If they are counted, then by r²SCAN's own states, at +4, +3, +2, +1, 0, −1 and −2, (0/−1) lies 0.24 eV inside the valence band, and (−1/−2) lies 0.03 eV inside the valence band. A carrier in a wide orbital is counted from its band edge there, and moves with it from r²SCAN to HSE06. The energy of so spread a hole depends on the cell. At its one k-point, the perfect crystal's highest filled level lies 0.41 eV below the valence-band top.", "With the Fermi level at the valence-band top, the formation energy is 4.36 eV at a charge of +4, 3.63 eV at +3 and 4.00 eV at +1. By these runs those charges are never stable, and in a larger cell the defect may not keep them."], "on_the_method": {"known_error": "This sort of defect wasn't checked systematically, but donors' levels deeper than 0.1 eV were 0.4 eV from measured ones on average, and anion vacancies' 0.6 eV; formation energies were 0.5 eV off for Schottky and Frenkel pairs, nearly all in halides, and a like calculation of neutral oxygen vacancies was 0.8 eV off."}}, "run_times": {"this_property": ["Our DFT code, r²SCAN single point (5 atoms, 108 k-points): 5 s on 4 vCPUs (AMD EPYC).", "Our DFT code, HSE06 single point with band energies (5 atoms, 256 k-points, bands at 3 k-points): 24 s on 16 vCPUs (Intel Xeon).", "Our DFT code, r²SCAN single point with band energies (5 atoms, 256 k-points, bands at 4 k-points): 8 s on 4 vCPUs (Intel Xeon).", "Our DFT code, r²SCAN DFPT Γ-point phonons, permittivity and Born charges with their ground state (5 atoms, 256 k-points, 2,048-point k-mesh for the density and further k-points of its own for the field's response): 2.0 min on 4 vCPUs (Intel Xeon).", "pydefect, finite-size charge corrections, 25 runs: 2 s each on 4 vCPUs (Intel Xeon), summing to 50 s.", "Its runs, timed or not, include those on the perfect crystal, and any on an element, but not those behind its hull of competing phases."]}}